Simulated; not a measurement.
{"formula": "Ba4SrSn5O15", "space_group": "P4/mmm", "property": "large polarons", "method": {"name": "r²SCAN, by Fröhlich's model and Feynman's solution of it, from the band masses, the Born charges and the vibrations at Γ", "program": "dft", "known_error": "In our tests on six simple semiconductors and halides, the electrons' coupling lay within 20% of the value that follows from measurements in five (listed by Devreese, arXiv:cond-mat/0004497) and was half of it in CuCl (whose measured phonon we took from memory), and holes, edges of d or f bands and compounds of Pb, Bi or Po weren't tested."}, "notes": ["Spin–orbit coupling is left out. Where an edge is made of the levels of Sn, other than s levels, it can change that carrier's mass severalfold, and the other values change with the mass.", "Masses are in electron masses, at the polar phonons' energy from each band edge, and α is the Fröhlich coupling. The model leaves out short-range forces, which can trap a carrier whatever its α.", "The remaining notes are on the crystal's structure and ground state.", "The gap of an oxide of Zn, Cd, In or tetravalent Sn in r²SCAN is often half the real one."], "values": {"electron_frohlich_coupling": 1.43, "electron_polaron_binding_meV": 78, "electron_polaron_mass_m_e": 0.27, "hole_frohlich_coupling": null, "hole_polaron_binding_meV": null, "hole_polaron_mass_m_e": null, "mean_longitudinal_polar_phonon_meV": 53}, "structure": {"cell": {"a": 4.117, "c": 20.585}, "sites": [["Ba", "2g", 0, 0, 0.1979], ["Ba", "2g", 0, 0, 0.3994], ["Sr", "1a", 0, 0, 0], ["Sn", "1d", 0.5, 0.5, 0.5], ["Sn", "2h", 0.5, 0.5, 0.098], ["Sn", "2h", 0.5, 0.5, 0.2989], ["O", "1c", 0.5, 0.5, 0], ["O", "2e", 0, 0.5, 0.5], ["O", "2h", 0.5, 0.5, 0.1985], ["O", "2h", 0.5, 0.5, 0.3995], ["O", "4i", 0, 0.5, 0.0963], ["O", "4i", 0, 0.5, 0.2988]], "relaxed_in": "r²SCAN", "starting_structure": "a calculated one from the Materials Project"}, "ground_state": {"method": "r²SCAN", "program": "dft", "energy_above_hull_meV_per_atom": 7, "magnetic_order": "none"}, "notes_on_the_results": {"notes": ["ε∞ is 4.25 and ε₀ is 22.4, and 1/ε∞ − 1/ε₀, as a mean over directions, is 0.191. The longitudinal polar modes that screen most lie between 19 and 90 meV. One mean stands for them only roughly.", "Electrons: the conductivity mass is 0.21, and α uses ⟨√m⟩² = 0.21. Summed over the polar modes, α is 1.43, and with a mean phonon of 53 meV the length √(ħ/2mω) is 18.7 Å. The polaron is bound by 77.8 meV, and its mass is 0.27.", "Holes: the conductivity mass is 0.69, and α uses ⟨√m⟩² = 2.5. Summed over the polar modes, α is 4.98, and with a mean phonon of 54 meV the length √(ħ/2mω) is 5.3 Å. That is only a few atomic spacings, so the model's values are rough, and the carrier may well trap itself and hop. The polaron is bound by 289 meV, and its mass is 1.2. With the band's anisotropy, the coupling is taken to add to the polaron's mass as α = 2.89 would in a round band. By direction and band, the masses run from about 1.3 to 17 or more, so one mass stands for them only roughly. None of these numbers for the holes counts as a value, since in some directions their band turns back short of the energy at which its mass is fitted, which can make the conductivity mass several times too light."]}, "run_times": {"this_property": ["r²SCAN DFPT Γ-point phonons, permittivity and Born charges with their ground state (25 atoms, 50 k-points, further k-points of its own for the field's response): 57 s on 16 vCPUs (AMD EPYC).", "r²SCAN single point with band energies, 2 runs (25 atoms, 32 k-points, bands at 49 k-points): 7 to 8 s each on 16 vCPUs (AMD EPYC).", "Together these used 19 vCPU-minutes."]}}